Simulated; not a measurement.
{"formula": "Li2EuSiO4", "space_group": "I-42m", "property": "refractive index and optical absorption", "method": {"name": "r²SCAN by independent particles, moved to HSE06's gap, without excitons, local fields, phonons or spin–orbit coupling", "program": "dft", "known_error": "We have no test on magnets, and in our tests on 54 other crystals with direct gaps over 1.2 eV, it missed the refractive index measured below the gap by 3% on average."}, "notes": ["The onsets share the error of HSE06's gap. In our tests on three rock-salt chalcogenides of divalent europium, HSE06's gap was 1 to 1.5 eV narrower than the measured one, and we have no test on its other compounds.", "The remaining notes are on the crystal's structure and ground state.", "r²SCAN can make the volume of a compound of divalent Eu 5% too small.", "r²SCAN puts europium's filled 4f states too high, so the real gap may be much wider than r²SCAN's.", "r²SCAN can choose the wrong magnetic order, or give one to a crystal that really has none."], "caution": "Some of these results are doubtful; see the notes after them.", "structure": {"cell": {"a": 5.148, "c": 6.671}, "sites": [["Li", "4d", 0, 0.5, 0.25], ["Eu", "2a", 0, 0, 0], ["Si", "2b", 0, 0, 0.5], ["O", "8i", 0.1837, 0.1837, 0.3569]], "relaxed_in": "r²SCAN", "starting_structure": "a calculated one from the Open Quantum Materials Database"}, "values": {"refractive_index_at_long_wavelengths": 1.75, "electronic_permittivity": 3.05, "refractive_index_at_589_nm": 1.78, "birefringence_at_long_wavelengths": 0.007, "birefringence_at_589_nm": 0.004, "abbe_number": 26, "onset_of_direct_absorption_at_1_per_μm_eV": 3.57, "onset_above_band_gap_eV": 0.48, "onset_of_direct_absorption_at_10_per_μm_eV": 3.82, "direct_absorption_at_589_nm_per_μm": 0, "efficiency_of_an_ideal_solar_cell_0.5_μm_thick_by_direct_absorption_percent": 1.2}, "ground_state": {"method": "r²SCAN", "program": "dft", "energy_above_hull_meV_per_atom": 5, "magnetic_order": "ferromagnetic"}, "notes_on_the_results": {"notes": ["Every transition is moved up by 1.99 eV, which makes the least direct gap 3.14 eV, as in HSE06. The band gap in HSE06 is 3.09 eV, and without phonons nothing is absorbed between the two.", "The transition across r²SCAN's least direct gap, at Γ, is forbidden or nearly so: its Kane energy 2|p|²/m is under 0.01 eV. No transition at that point up to 3.0 eV higher has a mean Kane energy of 1 eV.", "Direct absorption that is under 1 per μm, but can still matter in a thick piece, begins at the least direct gap of 3.14 eV.", "Up to 10 eV, the mean ε₂, smoothed by 0.1 eV, has peaks of 1.2 at 4.0 eV, 1.2 at 5.2 eV and 0.43 at 6.9 eV.", "Sunlight (AM1.5G) offers 1.4 mA/cm² above the band gap of 3.09 eV, of which a film 500 nm thick on a mirror, with no reflection at its front, absorbs 0.5 by direct transitions. With only the radiative loss of a perfect absorber with that gap, a film's efficiency would be 1.2%. That is as uncertain as the absorption near the edge.", "The shift exceeds the gap that it corrects, so the strength of the absorption near the edge is uncertain. Where that absorption is strong, the index is uncertain too, even at long wavelengths. In a magnet one shift for all transitions is crude, and those within an ion's own shell, which colour many such crystals, are missing. r²SCAN misplaces the f levels of Eu, so the transitions from or to them are unreliable.", "The remaining notes are on the crystal's structure and ground state.", "The crystal lies 5 meV per atom above another structure of this formula, one from the Materials Project in space group P3_121."]}, "run_times": {"this_property": ["HSE06 single point with band energies (8 atoms, 75 k-points, bands at 5 k-points, spin-polarised): 26 s on 16 vCPUs (Intel Xeon).", "r²SCAN single point with independent-particle optics (8 atoms, 8×8×8 k-mesh, 63 bands, k·p interpolation between the k-points, spin-polarised): 57 s on 4 vCPUs (Intel Xeon).", "r²SCAN single point with independent-particle optics (8 atoms, 8×8×8 k-mesh, 1 k-point for the optics, 23 empty bands, spin-polarised): 62 s on 4 vCPUs (Intel Xeon).", "Together these used 15 vCPU-minutes."]}}